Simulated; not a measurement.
{"formula": "BaYZn3GaO7", "space_group": "P6_3mc", "property": "surface energy and band edges", "of": {"face": "(1 0 -1 1)", "terminations": ["half a plane of Zn, with BaO at 0.81 Å beneath it as cut", "half a plane of Zn, with Ga at 0.39 Å, 2 Zn at 0.77 Å and 2 O at 0.87 Å beneath it as cut"]}, "method": {"name": "r²SCAN on a slab", "program": "dft"}, "notes": ["The cut leaves half of one plane on each side, and a face that ends in a whole plane can have very different values.", "The cut breaks 8.1 Zn–O (1.92 to 2.00 Å), 5.4 Ba–O (3.18 Å), 1.4 Ga–O (1.84 Å) and 1.4 Y–O (2.30 Å) bonds per nm², besides 4.1 Ba–O (3.51 Å) contacts, for the two new faces together.", "The slab's two sides differ, so its energy and stress are their means, and any pair of numbers is in the order of the terminations.", "The slab is bare and stoichiometric. A learned potential (PET-OMat) chose its cut.", "The remaining notes are on the crystal's structure and ground state.", "The gap in r²SCAN is typically 20 to 30% too narrow, by our tests."], "caution": "Some of these results are doubtful; see the notes after them.", "values": {"mean_surface_energy_J_per_m2": null, "ionisation_energy_eV": null, "electron_affinity_eV": null}, "structure": {"cell": {"a": 6.336, "c": 10.304}, "sites": [["Ba", "2b", "1/3", "2/3", 0], ["Y", "2b", "1/3", "2/3", 0.3488], ["Zn", "6c", 0.1708, 0.8292, 0.6643], ["Ga", "2a", 0, 0, 0.4137], ["O", "2a", 0, 0, 0.2326], ["O", "6c", 0.1588, 0.8412, 0.4719], ["O", "6c", 0.4929, 0.5071, 0.2144]], "relaxed_in": "r²SCAN", "starting_structure": "a calculated one from the Materials Project", "slab": {"atoms": 130, "thickness_A": 24.2, "surface_cell": {"a": 6.34, "b": 12.1, "gamma": 74.8}}}, "ground_state": {"method": "r²SCAN", "program": "dft", "energy_above_hull_meV_per_atom": 0, "magnetic_order": "none"}, "notes_on_the_results": {"notes": ["As cut, the slab has an electric field inside, from a polar cut or from charge that passes between its sides, and it wasn't relaxed. Another termination of this face needn't have one. Such a field tilts a slab's levels, and makes its energy depend on its thickness. So its figures are unreliable, and none is given as a value."], "on_the_method": {"known_error": "None applies, since it gives no value."}}, "run_times": {"this_property": ["The learned potential PET-OMat, first guess at the structure, which DFT may not use (26 atoms): 9 s on 4 vCPUs (Intel Xeon).", "The learned potential PET-OMat, screening and relaxations of candidate slabs, 6 runs: from 3.7 min (at most 128 atoms, 1 face) to 14 min (at most 128 atoms, 9 faces) on 16 vCPUs (AMD EPYC), summing to 41 min.", "r²SCAN single point, 18 runs: from 23 s (52 atoms, 8 k-points, cell with vacuum) to 15 min (130 atoms, 45 k-points, cell with vacuum) on 16 vCPUs (AMD EPYC), summing to 58 min.", "r²SCAN single point, 6 runs: from 13 s (26 atoms, 48 k-points) to 52 s (26 atoms, 56 k-points) on 4 vCPUs (AMD EPYC), summing to 3.3 min.", "r²SCAN relaxation in a fixed cell, 4 runs (cell with vacuum): from 21 s (52 atoms, 6 k-points, 6 steps) to 2.6 min (156 atoms, 4 k-points, 9 steps) on 16 vCPUs (AMD EPYC), summing to 4.9 min.", "r²SCAN single point with band energies, 2 runs (cell with vacuum): 83 s (78 atoms, 8 k-points, bands at 14 k-points) and 3.7 min (156 atoms, 4 k-points, bands at 12 k-points) on 16 vCPUs (AMD EPYC).", "r²SCAN single point with band energies, 2 runs (26 atoms, bands at 1 k-point): 16 s (32 k-points) and 18 s (48 k-points) on 4 vCPUs (AMD EPYC).", "HSE06 single point (26 atoms, 48 k-points): 39 s on 16 vCPUs (AMD EPYC).", "HSE06 single point, 2 runs (4 k-points, cell with vacuum): 56 s (52 atoms) and 4.8 min (104 atoms) on 16 vCPUs (AMD EPYC).", "Together these used 31 vCPU-hours.", "These runs were for 7 cuts of its faces together."]}}